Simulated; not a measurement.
{"formula": "Cu2HgGeTe2Se2", "space_group": "C2", "property": "point defect", "of": {"defect": "N on Te's site"}, "method": {"name": "HSE06 supercell at one k-point, with the atoms held where r²SCAN+rVV10 left them after a search in PBEsol, and corrected for its size", "program": "VASP 6.6.1, with our DFT code for the band gap and the permittivities, and pydefect 0.10.1 for the correction", "known_error": "Only two deep acceptors' levels were checked, which were 0.06 and 0.13 eV deeper than measured; those tests had no host whose gap r²SCAN closes."}, "notes": ["Charges from +1 to −1 were calculated, in a supercell of 48 atoms whose images lie 11.1 Å apart. There, at one mean-value k-point, away from Γ, VASP relaxed eight defect structures with PBEsol, and then, with r²SCAN+rVV10, the best at each charge that the defect held. A relaxation stops, often at its first step in the second functional, once it is predicted to gain under 4 meV more in the first or 8 meV in the second, and that gain is counted. One that runs out of steps may have up to 50 meV left. The size correction (after Kumagai and Oba) uses a static permittivity of 16.2 to 19.0 by axis, from our DFT code's perturbation theory with r²SCAN. That functional gives this crystal next to no gap, so the permittivity is a rough one, from a coarse k-mesh that avoids the points of high symmetry.", "A shallow level's depth isn't the hybrid's own, since the model takes its mass and permittivity from the study in r²SCAN.", "The remaining notes are on the crystal's structure and ground state.", "r²SCAN+rVV10 puts Cu's and Ag's filled d levels too high, so such a compound's gap is typically 0.6 to 1.1 eV too narrow, and can close."], "caution": "Some of these results are doubtful; see the notes after them.", "structure": {"cell": {"a": 12.838, "b": 5.965, "c": 5.95, "beta": 116.75}, "sites": [["Cu", "4c", 0.2498, 0, 0.2773], ["Hg", "2a", 0, 0.5035, 0], ["Ge", "2b", 0, 0.0315, 0.5], ["Te", "4c", 0.1416, 0.7773, 0.8699], ["Se", "4c", 0.134, 0.2424, 0.3976]], "relaxed_in": "r²SCAN+rVV10", "starting_structure": "a calculated one from the Open Quantum Materials Database"}, "values": {"host_band_gap_eV": 0.42, "stable_charges": [0, -1], "transition_levels": [{"charges": "0/-1", "above_valence_band_eV": 0.06, "below_conduction_band_eV": 0.36, "kind": "shallow acceptor"}]}, "ground_state": {"method": "r²SCAN+rVV10", "program": "our DFT code", "energy_above_hull_meV_per_atom": 20, "magnetic_order": "none"}, "notes_on_the_results": {"notes": ["VASP then ran HSE06 on two of the defect's structures and on the perfect cell, with the atoms held. Those are the states that were stable in r²SCAN or might become so, and the hybrid hasn't tested any other charge. The valence-band top is the perfect cell's highest level, moved by r²SCAN's step from its k-point to the true top, and the gap of 0.4 eV is HSE06's by our DFT code. Spin–orbit coupling is left out, and may narrow that gap by up to a few tenths of an eV.", "As the Fermi level rises through the gap, the defect's charge goes from 0 to −1. (0/−1) is shallow: no deeper state of its hole was found, and a hydrogen-like model with a calculated band mass of 1.3 free-electron masses binds it by roughly 0.06 eV. No positive state was found to be stable in the gap.", "Counting from the valence-band top, the study from r²SCAN+rVV10's energies, in the same gap, has (0/−1) shallow, about 0.06 eV from the valence-band top by a hydrogen-like model.", "At a charge of −1, it has 1 Ge at 1.87 Å, 2 Cu at 1.94 Å and 1 Hg at 2.31 Å, where Te had 2 Cu at 2.56 Å, 1 Ge at 2.62 Å and 1 Hg at 2.80 Å, and lies 0.3 Å off the site, and 2 Cu atoms have moved 0.7 to 0.8 Å towards the defect's site.", "In HSE06 some of the charge is in a band at a charge of 0, so that state is left out.", "These further numbers aren't settled. A state at a charge of 0 isn't counted, since some of the charge is in a band. If it is counted, then by HSE06's own states, at 0 and −1, (0/−1) lies 0.05 eV inside the valence band. The energy of so spread a hole depends on the cell. At its one k-point, the perfect crystal's highest filled level lies 0.25 eV below the valence-band top, and the hole gains up to 0.11 eV by exchange with itself.", "With so narrow a gap in r²SCAN the bands are far from parabolic, so the band mass is rough, and so is a shallow level's depth. Only the nearest neighbours are listed, so longer bonds may be left out.", "In r²SCAN+rVV10 the crystal's bands meet or nearly do, so its step to the valence-band top is rough."]}, "run_times": {"this_property": ["Our DFT code, r²SCAN single point (8 atoms, 48 k-points): 11 s on 4 vCPUs (AMD EPYC).", "Our DFT code, r²SCAN single point (8 atoms, 432 k-points): 17 s on 16 vCPUs (AMD EPYC).", "Our DFT code, r²SCAN single point with band energies (8 atoms, 216 k-points, bands at 282 k-points): 35 s on 16 vCPUs (AMD EPYC).", "Our DFT code, r²SCAN single point with band energies, 3 runs (8 atoms): from 13 s (5×5×5 k-mesh, bands at 4 k-points) to 29 s (216 k-points, bands at 15 k-points) on 4 vCPUs (AMD EPYC), summing to 69 s.", "Our DFT code, HSE06 single point with band energies, 2 runs (8 atoms, 75 k-points): 2.3 min (bands at 2 k-points) and 2.4 min (bands at 5 k-points) on 16 vCPUs (AMD EPYC).", "Our DFT code, HSE06 single point (8 atoms, 75 k-points): 1.8 min on 16 vCPUs (AMD EPYC).", "Our DFT code, r²SCAN DFPT permittivity and Born charges with their ground state (8 atoms, 42 k-points): 3.1 min on 16 vCPUs (AMD EPYC).", "Our DFT code, r²SCAN DFPT Γ-point phonons with their ground state (8 atoms, 42 k-points): 14 min on 16 vCPUs (AMD EPYC).", "pydefect, finite-size charge corrections, 8 runs: 2 to 3 s each on 4 vCPUs, summing to 21 s.", "Its runs, timed or not, include those on the perfect crystal, and the semilocal search for the defect's structures."]}}